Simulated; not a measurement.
{"formula": "KNp2I6", "space_group": "P-31m", "property": "band gap", "method": {"name": "HSE06, without phonons or spin–orbit coupling", "program": "The DFT code, with its own PAW data", "known_error": "We have no test on such magnets, and in our tests on four magnetic dioxides of actinides HSE06 missed the measured gap by 0.3 eV on average."}, "notes": ["HSE06 with spin–orbit coupling isn't set up here for magnets.", "Spin–orbit coupling, which is left out, splits a partly filled f shell, and may change this gap markedly.", "The remaining notes are on the crystal's structure and ground state.", "A partly filled 5f shell has several states in r²SCAN, and a calculation can end in one that is up to 0.1 eV per atom above the lowest, with another gap and another ranking of the magnetic orders. In our tests, r²SCAN's volumes for metals with moments on uranium, plutonium or americium ran from 6% too small to 15% too large.", "The ground state's moments on neptunium are the spins alone, without the orbital moments that spin–orbit coupling brings. The real moments on neptunium, and their order, may be quite different, and in many such metals they vanish.", "DFT can miss strong correlation in the 5f bands of neptunium, so the real states at the Fermi level may be quite different.", "Without a U, r²SCAN+rVV10 can turn an insulating oxide or halide with moments into a metal.", "r²SCAN+rVV10 can give a metal moments that are too large, or that the real one lacks, and can choose the wrong order."], "caution": "The crystal's structure or ground state is in some doubt; see the notes after the results.", "structure": {"cell": {"a": 7.918, "c": 7.568}, "sites": [["K", "1a", 0, 0, 0], ["Np", "2d", "1/3", "2/3", 0.5], ["I", "6k", 0.3616, 0, 0.2511]], "relaxed_in": "r²SCAN+rVV10", "starting_structure": "a calculated one from the Alexandria database"}, "values": {"band_gap_eV": 0.53, "gap_type": null, "least_direct_gap_eV": null, "band_gap_with_spin_orbit_eV": null}, "ground_state": {"method": "r²SCAN+rVV10", "program": "dft", "energy_above_hull_meV_per_atom": null, "band_gap_eV": 0.0, "band_gap_with_spin_orbit_eV": 0.0, "magnetic_order": "ferromagnetic", "kind_of_order_is_decided_in_this_method": false}, "notes_on_the_results": {"notes": ["By itself the majority spin has a gap of 0.53 eV, and the minority spin one of 4.75.", "The band edges were sought over the whole zone, but the least direct gap wasn't.", "HSE06's state is the lowest that the DFT code found in a search among other orbitals, spin states and valences, in the ground state's cell and magnetic order.", "It lies 17 meV per atom below the state that HSE06 reaches without a search, which over the whole zone has no gap, or one under 0.05 eV.", "Its electrons have less symmetry than the structure, which wasn't relaxed in that state.", "A distortion would probably widen the gap.", "The search can miss a lower state, and doesn't try orders of the charges or orbitals that need a larger cell.", "The gap is from a k-mesh of 36 points, and changes by under 1% on one of 96.", "The structure was relaxed as a metal's, since r²SCAN+rVV10 leaves it no gap.", "The remaining notes are on the crystal's structure and ground state.", "The magnetic order is undecided, since the lowest states are too close to rank with confidence.", "A distortion to a lower symmetry strains the crystal by up to 0.9% and shifts atoms by up to 0.06 Å, which is averaged out in the structure that is given."]}, "run_times": {"this_property": ["HSE06 single point (9 atoms, 36 k-points, spin-polarised): 3.8 min on 16 vCPUs (Intel Xeon).", "HSE06 search for a lower state of the electrons (9 atoms, 36 k-points, spin-polarised): 29 min on 16 vCPUs (Intel Xeon).", "HSE06 single point with a search for the band edges (9 atoms, 36 k-points, spin-polarised): 67 s on 16 vCPUs (Intel Xeon).", "HSE06 single point with a search for the band edges, on a denser k-mesh (9 atoms, 96 k-points, spin-polarised): 99 s on 16 vCPUs (Intel Xeon).", "HSE06 single point, repeated for the band edges of the state without a search (9 atoms, 36 k-points, spin-polarised): 87 s on 16 vCPUs (Intel Xeon).", "HSE06 single point for the band edges of the state without a search (9 atoms, 36 k-points, spin-polarised): 37 s on 16 vCPUs (Intel Xeon).", "Together these used 9.9 vCPU-hours."]}}